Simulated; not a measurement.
{"formula": "AgTaO3", "space_group": "R3c", "property": "the gap and the moments in a hybrid functional", "method": {"name": "a hybrid functional, starting from the crystal as relaxed in r²SCAN", "program": "dft", "settings": {"hybrid": "PBE0"}, "run_in": "PBE0", "as_run": ["The DFT code calculated the crystal as relaxed in r²SCAN, with no atom moved, in PBE0, which has 25% exact exchange at every range, with the rest of exchange and correlation from PBE."], "in_general": "Bands and any moments are made self-consistent in the hybrid from the ground state's magnetic order, with atoms held and without spin–orbit coupling. The less a crystal screens, the more exact exchange it needs. In our tests against 125 nonmagnetic solids' measured gaps, HSE06 was mostly nearer where PBE0 gave under 5 eV, which averaged 0.5 too wide. PBE0 was nearer above. Beyond 6.5 eV both fell short. The DFT code gives the levels and the moments, and our own scripts find the band edges among them."}, "notes": ["The DFT code calculated the crystal as relaxed in r²SCAN, with no atom moved, in PBE0, which has 25% exact exchange at every range, with the rest of exchange and correlation from PBE."], "values": {"band_gap_by_PBE0_in_eV": 4.19}, "structure": {"cell": {"a": 5.522, "c": 13.766}, "sites": [["Ag", "6a", 0, 0, 0], ["Ta", "6a", 0, 0, 0.2511], ["O", "18b", -0.0006, 0.4417, 0.4982]], "relaxed_in": "r²SCAN", "starting_structure": "a measured one from the Crystallography Open Database"}, "notes_on_the_results": {"notes": ["Band gap (PBE0): 4.19 eV, indirect, from a point near k = (0.53, 0, 0.11) to the zone-boundary point k = (0, 0.5, 1). The least direct gap is 4.29 eV, at the zone-boundary point k = (0, 0.5, 1). r²SCAN's own gap is 2.34 eV, and its least direct gap is 2.43 eV. Here k is in the reciprocal axes of the conventional cell."]}, "run_times": {"this_calculation": ["PBE0 single point with band energies (10 atoms, 4×4×4 k-mesh, bands at 2 k-points): 48 s on 16 vCPUs (Intel Xeon)."]}}